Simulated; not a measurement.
{"formula": "LiTl2AgSe2", "space_group": "Ibam", "property": "spin–orbit splittings at the band edges", "method": {"name": "r²SCAN with spin–orbit coupling", "program": "dft", "known_error": "In our tests on 11 semiconductors with no atom heavier than tellurium, r²SCAN's split-off energies were typically 5% under the measured ones (in Carrier and Wei, arXiv:cond-mat/0403409), while its gaps are usually too narrow, and its spin splittings have had only one test against measurement (Sakano et al., arXiv:1205.3005)."}, "notes": ["The bands, and so the gap, were made self-consistent with spin–orbit coupling, with no atom moved.", "The crystal has an inversion, which with time reversal keeps every level twofold, so no band's spins are split.", "Coordinates of k are in the reciprocal axes of the conventional cell.", "The remaining notes are on the crystal's structure and ground state.", "r²SCAN+rVV10 puts Cu's and Ag's filled d levels too high, so such a compound's gap is typically 0.6 to 1.1 eV too narrow, and can close.", "With spin–orbit coupling a gap in r²SCAN+rVV10 is usually too narrow, so it needn't be nearer the real one than the gap without."], "values": {"r²SCAN_gap_without_the_coupling_eV": 0.99, "r²SCAN_gap_with_the_coupling_eV": 0.87, "valence_top_at": "near k = (0, 0.5, 0.33)", "conduction_bottom_at": "near k = (0.29, 0, 0)", "valence_spin_splitting_meV": 0, "valence_spin_splitting_coefficient_α_eV_Å": 0, "conduction_spin_splitting_meV": 0, "conduction_spin_splitting_coefficient_α_eV_Å": 0}, "structure": {"cell": {"a": 6.045, "b": 16.041, "c": 6.005}, "sites": [["Li", "4a", 0, 0, 0.25], ["Tl", "8j", 0.2314, 0.3252, 0], ["Ag", "4b", 0.5, 0, 0.25], ["Se", "8j", 0.2268, 0.0994, 0]], "relaxed_in": "r²SCAN+rVV10", "starting_structure": "a calculated one from the Alexandria database"}, "ground_state": {"method": "r²SCAN+rVV10", "program": "dft", "energy_above_hull_meV_per_atom": 15, "magnetic_order": "none"}, "notes_on_the_results": {"notes": ["Without the coupling, neither edge is a threefold level that lies clear of the other bands, so no split-off energy is given."]}, "run_times": {"this_property": ["r²SCAN single point, 2 runs (12 atoms): 10 s (32 k-points) and 20 s (144 k-points) on 4 vCPUs (Intel Xeon).", "r²SCAN single point with band energies, 2 runs (12 atoms, 32 k-points): 12 s (bands at 10 k-points) and 24 s (bands at 62 k-points) on 4 vCPUs (Intel Xeon).", "r²SCAN single point with band energies, 2 runs (12 atoms, 32 k-points): 10 s (bands at 70 k-points) and 13 s (bands at 75 k-points) on 16 vCPUs (Intel Xeon).", "r²SCAN+SOC single point with band energies (12 atoms, 32 k-points, with a search for the band edges over many further k-points): 31 s on 16 vCPUs (Intel Xeon).", "Together these used 19 vCPU-minutes."]}}